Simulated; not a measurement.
{"formula": "Zr2MnFe", "space_group": "Fm-3m", "property": "magnetocrystalline anisotropy and orbital moments", "method": {"name": "r²SCAN with spin–orbit coupling, by second variation with a local stand-in for r²SCAN's exchange–correlation kernel in the spins' response", "program": "dft", "known_error": "We haven't tested its orbital moments against measurements."}, "notes": ["Orbital moments are means over a site's atoms, within atomic spheres, in second variation, and positive where parallel to the atom's spin.", "The finest k-mesh has 512 points, with 52 empty bands and a smearing of 0.1 eV.", "The remaining notes are on the crystal's structure and ground state.", "r²SCAN puts the magnetic metals Cr, Fe and Co too low in energy beside many of their compounds, so one that has been made can seem unstable, most of all where that element is among its competing phases.", "r²SCAN can give a metal moments that are too large, or that the real one lacks, and can choose the wrong order."], "structure": {"cell": {"a": 6.596}, "sites": [["Zr", "8c", 0.25, 0.25, 0.25], ["Mn", "4a", 0, 0, 0], ["Fe", "4b", 0.5, 0.5, 0.5]], "relaxed_in": "r²SCAN", "starting_structure": "a calculated one from the Alexandria database"}, "values": {"anisotropy_constant_MJ_per_m3": null, "spin_magnetisation_T": 0.64, "orbital_moments_μB": {"spins along a": {"Zr": -0.018, "Mn": -0.009, "Fe": 0.047}}}, "ground_state": {"method": "r²SCAN", "program": "dft", "energy_above_hull_meV_per_atom": 126, "magnetic_order": "ferrimagnetic"}, "notes_on_the_results": {"notes": ["Spin–orbit coupling is added to the collinear state by second variation. In r²SCAN the spin moments within atomic spheres are Zr −0.58, Mn 3.58, Fe 2.40 μB.", "The crystal and its order are cubic, so to second order in the coupling no direction is favoured. The fourth-order constant that is left isn't calculated. In a metal it is usually some hundredths of a MJ/m³, but can be much more where an atom has a large orbital moment."]}, "run_times": {"this_property": ["r²SCAN single point with force-theorem magnetic anisotropy (4 atoms, 8×8×8 k-mesh, spin-polarised): 16 s on 4 vCPUs (Intel Xeon)."]}}